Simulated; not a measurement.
{"formula": "LaY2ScBi4", "space_group": "P2/m", "property": "Bader charges", "method": {"name": "r²SCAN+rVV10, with Bader's analysis of the density", "program": "our DFT code", "known_error": "In our tests on over 100 crystals, our DFT code's and VASP's mean charges of an element differed by 0.01 e in the median, and by about 0.3 e at most, in perchlorates, where our DFT code's match a calculation with all the electrons."}, "notes": ["A Bader charge is not an oxidation state: in a salt it's usually smaller, and in an alloy it also counts how the atoms share the space.", "Our own script averages the atoms' charges, and gives any maximum of the density on a bond between two like atoms of a non-metal or metalloid to those atoms.", "Electrons between the atoms, as in an electride, count as an atom's unless the density has a maximum there.", "The values leave out spin–orbit coupling."], "structure": {"cell": {"a": 7.722, "b": 4.467, "c": 7.737, "beta": 109.47}, "sites": [["La", "1a", 0, 0, 0], ["Y", "1f", 0, 0.5, 0.5], ["Y", "1g", 0.5, 0, 0.5], ["Sc", "1e", 0.5, 0.5, 0], ["Bi", "2m", 0.264, 0, 0.7551], ["Bi", "2n", 0.2633, 0.5, 0.2542]], "relaxed_in": "r²SCAN+rVV10", "starting_structure": "a calculated one from the Alexandria database"}, "values": {"mean_charges_e": {"La": 1.52, "Y": 1.69, "Sc": 1.58, "Bi": -1.62}, "mean_basin_volumes_Å3": {"La": 23.6, "Y": 17.7, "Sc": 13.8, "Bi": 44.7}}, "ground_state": {"method": "r²SCAN+rVV10", "program": "our DFT code", "energy_above_hull_meV_per_atom": 41, "magnetic_order": "none"}, "notes_on_the_results": {"notes": ["The remaining notes are on the crystal's structure and ground state.", "Spin–orbit coupling takes the ground state's density of states at the Fermi level from 0.12 to 0.16 per eV per atom."]}, "run_times": {"this_property": ["Our DFT code, r²SCAN+rVV10 single point with Bader charges (8 atoms, 336 k-points): 16 s on 16 vCPUs (AMD EPYC)."]}}